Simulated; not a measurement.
{"formula": "TcP3", "space_group": "Pnma", "property": "spin–orbit splittings at the band edges", "method": {"name": "r²SCAN with spin–orbit coupling", "program": "dft", "known_error": "In our tests on 11 semiconductors with no atom heavier than tellurium, r²SCAN's split-off energies were typically 5% under the measured ones (in Carrier and Wei, arXiv:cond-mat/0403409), while its gaps are usually too narrow, and its spin splittings have had only one test against measurement (Sakano et al., arXiv:1205.3005)."}, "notes": ["The bands, and so the gap, were made self-consistent with spin–orbit coupling, with no atom moved.", "The crystal has an inversion, which with time reversal keeps every level twofold, so no band's spins are split.", "Coordinates of k are in the reciprocal axes of the conventional cell."], "caution": "The crystal's structure or ground state is in some doubt; see the notes after the results.", "structure": {"cell": {"a": 15.386, "b": 3.118, "c": 5.14}, "sites": [["Tc", "4c", 0.1504, 0.25, 0.1501], ["P", "4c", 0.0127, 0.25, 0.3531], ["P", "4c", 0.2934, 0.25, 0.9788], ["P", "4c", 0.3817, 0.25, 0.322]], "relaxed_in": "r²SCAN", "starting_structure": "a calculated one from the Materials Project"}, "values": {"r²SCAN_gap_without_the_coupling_eV": 0.51, "r²SCAN_gap_with_the_coupling_eV": 0.48, "valence_top_at": "Γ", "conduction_bottom_at": "near k = (0, 0.07, 0)", "valence_spin_splitting_meV": 0, "valence_spin_splitting_coefficient_α_eV_Å": 0, "conduction_spin_splitting_meV": 0, "conduction_spin_splitting_coefficient_α_eV_Å": 0}, "ground_state": {"method": "r²SCAN", "program": "dft", "energy_above_hull_meV_per_atom": 0, "magnetic_order": "none"}, "notes_on_the_results": {"notes": ["Without the coupling, neither edge is a threefold level that lies clear of the other bands, so no split-off energy is given.", "The remaining notes are on the crystal's structure and ground state.", "Learned potentials relaxed some other structures of this formula and put them higher, and DFT didn't calculate them, so one may still be lower.", "At its size, the gap in r²SCAN is typically 20 to 40% too narrow, by our tests, and can be under half the real one."]}, "run_times": {"this_property": ["r²SCAN+SOC single point with band energies (16 atoms, 60 k-points, with a search for the band edges over many further k-points): 16 s on 16 vCPUs (AMD EPYC)."]}}